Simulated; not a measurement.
{"formula": "Tl2MnUCl8", "space_group": "P2/m", "property": "magnetic ground state among collinear orders", "method": {"name": "r²SCAN+U+rVV10 (U = 1.7 eV on Mn)", "program": "dft", "known_error": "On oxides and halides with a U in our tests, it told rightly whether a magnet has a net moment or is an antiferromagnet in 158 of 184, missed measured ordered moments by 0.3 μB on average, and gave an order to 10 of 11 that really have none."}, "notes": ["The moments are spins alone, and a site's is that within a sphere whose radius is about 0.4 of its atom's shortest bond.", "The values with spin–orbit coupling rest on a further run, with no atom moved and the spins started along c. All the others leave it out. A small change in an actinide's spin doesn't show that the coupling matters little.", "A partly filled 5f shell has several states in r²SCAN, and a calculation can end in one that is up to 0.1 eV per atom above the lowest, with another gap and another ranking of the magnetic orders. In our tests against measurement, r²SCAN bound uranium's fluorides and chlorides too strongly, by 0.06 to 0.24 eV per atom, and most at its highest valences.", "The moments on uranium are the spins alone, without the orbital moment, which opposes the spin and is usually as large or larger. The real moments on uranium, and their order, may be quite different, or they may vanish.", "r²SCAN puts the filled 5f levels of uranium too high and the empty ones too low, so the real gap may be much wider than r²SCAN's, as it was by 1.5 to 2 eV in our tests of three dioxides.", "With spin–orbit coupling a gap in r²SCAN+U+rVV10 is usually too narrow, so it needn't be nearer the real one than the gap without."], "caution": "Some of these results are doubtful; see the notes after them.", "values": {"magnetic_order": "ferromagnetic", "kind_of_order_is_decided_in_this_method": false, "net_moment_μB_per_formula_unit": 7.0, "magnetisation_T": 0.23, "site_moments_μB": {"Mn": 4.38, "U": 1.88}, "with_spin_orbit": {"sizes_of_spin_moments_μB": {"Mn": 4.38, "U": 1.77}, "net_spin_moment_μB_per_formula_unit": 6.89}, "without_it_on_the_same_k_points": {"sizes_of_spin_moments_μB": {"Mn": 4.38, "U": 1.88}, "net_spin_moment_μB_per_formula_unit": 7.0}, "list_of_orders": [{"order": "spins opposed in none of the Mn–U pairs at 4.00 Å, all of the Mn–Mn pairs at 6.21 Å and all at 7.28 Å", "energy_meV_per_magnetic_atom": 0.0}, {"order": "parallel spins", "energy_meV_per_magnetic_atom": 0}, {"order": "spins opposed in none of the Mn–U pairs at 4.00 Å, all of the Mn–Mn pairs at 6.21 Å and none at 7.28 Å", "energy_meV_per_magnetic_atom": 0.3}, {"order": "spins opposed in all of the Mn–U pairs at 4.00 Å, all of the Mn–Mn pairs at 6.21 Å and none at 7.28 Å", "energy_meV_per_magnetic_atom": 3.4}, {"order": "Mn opposed to U (spins opposed in all of the Mn–U pairs at 4.00 Å, none of the Mn–Mn pairs at 6.21 Å and none at 7.28 Å)", "energy_meV_per_magnetic_atom": 3.9}]}, "structure": {"cell": {"a": 6.205, "b": 7.999, "c": 7.283, "beta": 90.3}, "sites": [["Tl", "2i", 0, 0.2274, 0], ["Mn", "1g", 0.5, 0, 0.5], ["U", "1h", 0.5, 0.5, 0.5], ["Cl", "2m", 0.3168, 0, 0.2131], ["Cl", "2n", 0.2952, 0.5, 0.1881], ["Cl", "4o", 0.2506, 0.2538, 0.6186]], "relaxed_in": "r²SCAN+U+rVV10 (U = 1.7 eV on Mn)", "starting_structure": "a calculated one from the Alexandria database"}, "ground_state": {"method": "r²SCAN+U+rVV10", "program": "dft", "energy_above_hull_meV_per_atom": 86}, "notes_on_the_results": {"notes": ["By their coarse meshes of k-points, the list's energies can be several meV off.", "The magnetic order is undecided, since the lowest states are too close to rank with confidence. One of them has opposed spins and no net moment, and the values are for another.", "This is the lowest state found from 17 collinear starts. The list's distances and energies, per Mn or U atom, are from rougher runs with fewer k-points, on the structure relaxed from parallel spins. With the full k-points, and relaxed only where that promised a gain, the best other state lies within 0.1 meV per Mn or U atom of it. In the rougher runs, an opposed order at +1.7 meV per Mn or U atom has a gap in r²SCAN+U+rVV10 that is 0.09 eV wider than parallel spins'. The list leaves out further states, from +0.4 up."]}}